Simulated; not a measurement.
{"formula": "CaLa12Y3", "space_group": "P4/mmm", "property": "magnetic ground state among collinear orders", "method": {"name": "r²SCAN", "program": "dft", "known_error": "On metals with no moment on V to Ni or in an f shell in our tests, it told rightly whether a magnet has a net moment or is an antiferromagnet in 4 of 7, gave moments to 7 of 18 that have no magnetic order, and made weak magnets' moments several times too large. Its competing phases and elements may have used any of our builds. Put on one zero, their energies agreed within 0.13 meV per atom in nine of ten, but about one magnetic run in fifty ended in another state."}, "notes": ["The moments are spins alone, and a site's is that within a sphere whose radius is about 0.4 of its atom's shortest bond.", "A label such as La1 counts that element's sites, in the structure's order.", "r²SCAN can give a metal moments that are too large, or that the real one lacks, and can choose the wrong order."], "caution": "Some of these results are doubtful; see the notes after them.", "values": {"magnetic_order": "antiferromagnetic", "kind_of_order_is_decided_in_this_method": true, "net_moment_μB_per_formula_unit": 0.0, "site_moments_μB": {"La1": [0.73, -0.73]}, "list_of_orders": [{"order": "the ground state's order (spins opposed in all of the La1–La1 pairs at 5.32 Å)", "energy_meV_per_magnetic_atom": -469}, {"order": "spins opposed in all of the La1–La1 pairs at 5.32 Å, all of the La2–La2 pairs at 5.32 Å and all of the La1–La2 pairs at 10.63 Å (0.6 μB on La)", "energy_meV_per_magnetic_atom": -193}, {"order": "another order", "energy_meV_per_magnetic_atom": -154}, {"order": "spins opposed in none of the La1–La1 pairs at 5.32 Å, none of the La2–La2 pairs at 5.32 Å and all of the La1–La2 pairs at 10.63 Å (0.5 μB on La and 0.5 μB on Y)", "energy_meV_per_magnetic_atom": 0}]}, "structure": {"cell": {"a": 5.335, "c": 21.544}, "sites": [["Ca", "1a", 0, 0, 0], ["La", "1c", 0.5, 0.5, 0], ["La", "1d", 0.5, 0.5, 0.5], ["La", "2h", 0.5, 0.5, 0.2532], ["La", "4i", 0, 0.5, 0.1309], ["La", "4i", 0, 0.5, 0.3764], ["Y", "1b", 0, 0, 0.5], ["Y", "2g", 0, 0, 0.2522]], "relaxed_in": "r²SCAN", "starting_structure": "a calculated one from the Alexandria database"}, "ground_state": {"method": "r²SCAN", "program": "dft", "energy_above_hull_meV_per_atom": 0}, "notes_on_the_results": {"notes": ["By their coarse meshes of k-points, the list's energies can be several meV off.", "Spins are opposed in all of the La1–La1 pairs at 5.33 Å and in none at 7.54 Å. The spins form alternating (111) layers, 3.7 Å apart.", "This is the lowest state found from 13 collinear starts. The list's distances and energies, per magnetic atom, are from rougher runs with fewer k-points, on the structure relaxed from parallel spins. With the two compared states relaxed and with the full k-points, this state lies 487 meV per magnetic atom below the state that parallel spins led to. Some spins of a parallel start turned over by themselves, so there is no relaxed parallel state to compare with. The list leaves out the state without moments, which lies at +264. The atoms that count as magnetic here are 1/12 of the La."]}}